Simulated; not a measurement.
{"formula": "SrAu2GeSe4", "space_group": "I222", "property": "Mössbauer parameters", "of": {"nucleus": "197Au"}, "method": {"name": "r²SCAN+rVV10", "program": "dft", "known_error": "Those of linear gold(I) were 11 to 38% too small, and those of square-planar gold(III) up to 1.9 mm/s off, most of all where the measured one is near zero."}, "notes": ["Spin–orbit coupling is left out, which can move the gradients at and beside Au. In our tests it moved some heavy elements' by next to nothing, and Bi's in Bi₂Se₃ by over half."], "caution": "The crystal's structure or ground state is in some doubt; see the notes after the results.", "structure": {"cell": {"a": 6.666, "b": 7.751, "c": 8.175}, "sites": [["Sr", "2a", 0, 0, 0], ["Au", "4h", 0.5, 0.3103, 0], ["Ge", "2d", 0, 0.5, 0], ["Se", "8k", 0.2009, 0.3219, 0.1726]], "relaxed_in": "r²SCAN+rVV10", "starting_structure": "a calculated one, made by putting other elements into a structure from the Materials Project or the Crystallography Open Database and relaxing it with the learned potential PET-OMat"}, "values": {"sites": {"Au": {"isomer_shift_mm_per_s": null, "quadrupole_splitting_mm_per_s": -4.26, "Vzz_1e21_V_per_m2": -40.1, "asymmetry": 0.0, "Vzz_axis": "towards a neighbouring Se"}}}, "ground_state": {"method": "r²SCAN+rVV10", "program": "dft", "energy_above_hull_meV_per_atom": 33, "magnetic_order": "none"}, "notes_on_the_results": {"notes": ["The parameters are for atoms at rest. Velocities are for the γ ray of 77.3 keV. The splitting has the sign of eQVzz, for the ground level's tabulated quadrupole moment Q of +547 mb (Stone, IAEA, INDC(NDS)-0833, 2021).", "At Au the isomer shift comes out as +1.62 mm/s.", "By Löwdin's projections in the DFT code, Au's d orbitals hold 9.72 electrons, and dxy + dx²−y² − (dxz + dyz)/2 − dz² is +0.18, with z along the axis of Vzz. These counts move charge from anions to cations, so they compare only between sites with like neighbours, and to about 0.03 electron. A positive imbalance makes Vzz more positive, but uneven p orbitals, which aren't counted, often outweigh it.", "The isomer shift is against a source in Pt, from the density at the nucleus by a straight line that is fitted to the measured shifts of 12 sites. It misses those by nearly a fifth of their range, so the shift isn't given as a value.", "The remaining notes are on the crystal's structure and ground state.", "At its size, the gap in r²SCAN+rVV10 is typically 20 to 40% too narrow, by our tests, and can be under half the real one."]}, "run_times": {"this_property": ["r²SCAN+rVV10 single point with electric field gradients (8 atoms, 192 k-points): 39 s on 4 vCPUs (Intel Xeon).", "r²SCAN+rVV10 single point (8 atoms, 192 k-points): 31 s on 4 vCPUs (AMD EPYC).", "Together these used 4.7 vCPU-minutes."]}}